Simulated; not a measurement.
{"formula": "Ag2Cr3TaS8", "space_group": "Pmna", "property": "altermagnetism and spin splitting", "method": {"name": "r²SCAN", "program": "dft", "known_error": "Its classing of a given order agreed with a second analysis for all 137 antiferromagnets in our tests, so it is as sure as the calculated order and structure."}, "notes": ["The values leave out spin–orbit coupling.", "The remaining notes are on the crystal's structure and ground state.", "r²SCAN can choose the wrong magnetic order, or give one to a crystal that really has none."], "caution": "The crystal's structure or ground state is in some doubt; see the notes after the results.", "structure": {"cell": {"a": 7.307, "b": 7.203, "c": 10.254}, "sites": [["Ag", "4h", 0, 0.2312, 0.373], ["Cr", "2a", 0, 0, 0], ["Cr", "4g", 0.25, 0.7431, 0.25], ["Ta", "2d", 0, 0.5, 0], ["S", "4h", 0, 0.0405, 0.7662], ["S", "4h", 0, 0.4838, 0.7615], ["S", "8i", 0.2269, 0.2488, 0.9874]], "relaxed_in": "r²SCAN", "starting_structure": "a calculated one from the Materials Project"}, "values": {"is_altermagnet": false, "largest_spin_moment_within_a_sphere_μB": 2.79, "best_other_order_less_best_altermagnet_meV_per_magnetic_atom": -19}, "ground_state": {"method": "r²SCAN", "program": "dft", "energy_above_hull_meV_per_atom": 0, "magnetic_order": "antiferromagnetic"}, "notes_on_the_results": {"notes": ["In the calculated order, spins are parallel out to 3.65 Å, and opposed in all of the Cr2–Cr2 pairs at 6.21 Å and in all of the Cr1–Cr2 pairs at 6.21 Å. An element's sites are numbered as they come in the structure. The real crystal's pattern can be another.", "It isn't an altermagnet, since a translation takes one spin's atoms to the other's, which makes the two spins' bands the same at every k-point. Of the orders that were searched, the best altermagnet lies 19 meV per Cr higher. That compares the best order of each sort on the structure and k-points of the search's rougher runs, and so leaves out what each gains by relaxing.", "The remaining notes are on the crystal's structure and ground state.", "The crystal's relaxation began in space group P222_1 with 28 atoms in the primitive cell, and ended within 0.03 Å of the higher symmetry of space group Pmna.", "Without a U, the gap in r²SCAN of a compound with moments on an open d shell can be several times too narrow."]}}